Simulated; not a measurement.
{"film": "amorphous HfAl₂O₅", "gas": "Ar", "method": "Plane-wave PAW DFT in VASP 6.6.1, at Γ, in fixed periodic cells with one neutral molecule or atom of the gas. The learned potential PET-MAD-S 1.6, with D3, proposed the sites and paths, and chose the optimiser's steps. Any structure here was then relaxed on r²SCAN+rVV10's own forces, with a cutoff of 400 eV and VASP's standard PAW datasets for most non-metals. Those settings also gave the vibrations, and leave multiple bonds such as N₂'s about 1% too long. Energies are single points at those structures, with more accurate datasets and a cutoff of 600 eV, in r²SCAN+rVV10, rev-vdW-DF2, PBE0-D3(BJ) and r²SCAN. The last lacks long-range dispersion, and any of them may prefer another site or path than the first's. Spin is assumed to be absent. Energies have no zero-point or thermal term, unless they say so.", "cells": "The film is modelled by 6 periodic cells, with no surface, which were chosen from 8 for a low energy and a wide gap. First the learned potential PET-MAD-S 1.6 quenched them from the melt at a median of about 70 K/ps, with springs to keep hot anions from pairing. r²SCAN, in an earlier build of our DFT code, then aged each by keeping whichever of over 100 local disturbances lowered it, and r²SCAN+rVV10 relaxed it to zero stress. This case tried 5 of them, with their atoms relaxed again in VASP.", "check_against_measurements": "This case has no verdict of its own. r²SCAN+rVV10's medians, with zero-point energy, were compared with measurements by marks that were set beforehand. For He, Ne, H₂, O₂, Ar and N₂ in plain, melt-quenched amorphous SiO₂ they're 0.07 eV from silica glass's heats of solution on average, and five bind too strongly. That passes the mark of 0.1 eV, but is 64% of their mean size, so it shows little more than that they're small. SiO₂ of ordinary density that was built by bond switching does the same.", "known_errors": "These are in r²SCAN+rVV10, with percentages of the values' mean size. A case's cells scatter by 0.12 eV (33%) on average, as a standard deviation, so a median of five is itself rough. In cells of 22 films, nearly all of light elements, eight k-points, relaxing at the final settings, or single points in a second code (our DFT code) each moved the value by at most 0.006 eV (under 2%) on average, as did eight copies of the cell with one molecule, in the learned potential. A harder search from another seed found a site more than 0.05 eV lower in 1 of 30 cells, by 0.38 eV (57% of that one).", "film_alone": {"atoms_in_a_cell": {"Al": 28, "Hf": 14, "O": 70}, "density_g_per_cm3": 5.81, "median_gap_at_Γ_eV": {"r²SCAN+rVV10": 4.54, "rev-vdW-DF2": 3.98, "PBE0-D3(BJ)": 6.43, "r²SCAN": 4.63}}, "definitions": "A cell's energy of solution is that of moving one molecule or atom from the vacuum to the lowest site found in that cell, and is negative where it binds. The gas has to stay whole, with no new covalent bond, though it may bind to a metal's ion, and H₂O, NH₃, HF and H₂ to any cation. The potential relaxed it from dozens of starts in each cell, and r²SCAN+rVV10 from the lowest few of those. A real film also has rare sites that cells so small lack, which could hold the first of a gas more tightly. The gas's vibrations are harmonic, with the film held. One whose force constant is negative or under 0.05 eV/Å² is listed as soft, and is raised to that wherever it's used. The film's strain energy is that of its atoms as they stand, with the gas taken away, minus the relaxed film's. Two of the film's atoms count as bonded up to 0.33 Å beyond their covalent radii's sum, but not a metal to a metal, Si or Ge, nor two cations that only share an edge. A bond is listed as broken or made only if their distance also changes by more than 0.5 Å.", "cells_with_a_value": 5, "median_energy_of_solution_eV": {"r²SCAN+rVV10": 1.44, "rev-vdW-DF2": 1.65, "PBE0-D3(BJ)": 1.51, "r²SCAN": 1.76}, "methods_with_dispersion_agree": {"on_the_sign": true, "spread_eV": 0.21, "as_a_percent_of_r²SCAN+rVV10's": 15}, "r²SCAN+rVV10's_median_with_the_gas's_zero-point_energy_eV": 1.48, "by_cell": {"cell 1": {"energy_above_the_free_gas_eV": {"r²SCAN+rVV10": 1.89, "rev-vdW-DF2": 2.06, "PBE0-D3(BJ)": 2.02, "r²SCAN": 2.24}, "r²SCAN+rVV10": {"zero-point_energy_above_the_free_gas's_eV": 0.04, "gas's_wavenumbers_per_cm": [170, 180, 240], "nearest_contacts_Å": "Ar···O 2.59, Ar···O 2.70, Ar···Hf 2.76, Ar···O 2.77, Ar···O 2.80, Ar···Hf 2.89", "gas's_Bader_charge": -0.01, "from_its_centre_to_the_untouched_film's_nearest_atom_Å": 0.74, "film's_largest_move_Å": "O 1.99", "film's_strain_energy_eV": 1.18, "film's_bonds_changed": {"broken": {"Al–O": 2, "Hf–O": 1}, "made": {"Al–O": 3, "Hf–O": 4}}, "film's_atoms_within_4_Å_of_that_centre": "O -2.02 0.96 1.31; O 0.57 -0.14 -2.64; Hf -0.91 -1.56 -2.09; O 2.50 1.18 0.02; O -0.05 -1.24 2.51; Hf 0.55 -2.64 1.05; Hf 1.53 1.67 -1.90; O -2.48 -0.61 -1.50; O -1.29 -2.69 -0.09; O 0.82 -2.59 -1.26; O 0.82 1.43 2.52; O -0.19 2.94 0.69; O 2.36 -1.83 0.53; O -0.40 2.37 -1.93; Al -0.89 2.04 2.16; Al 0.91 -0.10 3.45; Hf 1.89 2.81 1.11; Al -1.34 3.31 -0.82; Al -2.55 -0.12 2.73; O -2.61 -1.90 2.29"}}, "cell 2": {"energy_above_the_free_gas_eV": {"r²SCAN+rVV10": 1.44, "rev-vdW-DF2": 1.65, "PBE0-D3(BJ)": 1.51, "r²SCAN": 1.76}, "r²SCAN+rVV10": {"zero-point_energy_above_the_free_gas's_eV": 0.04, "gas's_wavenumbers_per_cm": [130, 220, 240], "nearest_contacts_Å": "Ar···O 2.67, Ar···O 2.69, Ar···Al 2.70, Ar···O 2.72, Ar···O 2.76, Ar···O 2.79", "gas's_Bader_charge": -0.05, "from_its_centre_to_the_untouched_film's_nearest_atom_Å": 2.03, "film's_largest_move_Å": "Al 1.94", "film's_strain_energy_eV": 0.42, "part_of_that_which_stays_once_the_film_is_relaxed_without_the_gas_eV": 0.11, "film's_bonds_changed": {"broken": {"Al–O": 5}, "made": {"Al–O": 5}}, "film's_atoms_within_4_Å_of_that_centre": "O 1.97 1.06 -1.46; O 0.00 -2.26 1.46; Al -1.62 -2.02 0.75; O -2.14 1.37 0.96; O 2.30 0.32 1.50; O 2.14 -1.74 -0.44; O -2.42 -1.26 -0.63; O -0.69 2.69 -0.68; O -1.36 0.32 -2.52; Al 1.97 -1.68 1.44; Hf -2.44 1.56 -1.11; Al -0.95 2.72 1.19; Al 2.92 -0.38 -1.32; Al -1.90 -1.35 -2.31; O 0.66 2.63 1.94; O -1.13 0.17 3.17; Hf 1.21 2.83 -1.71; Al 2.39 2.17 1.43; Al -2.82 0.25 2.17; O -2.64 -1.51 2.05; O -0.74 -2.59 -2.53; Al -0.22 0.70 -3.79; Al 1.85 -3.45 -0.78"}}, "cell 3": {"energy_above_the_free_gas_eV": {"r²SCAN+rVV10": 1.83, "rev-vdW-DF2": 2.04, "PBE0-D3(BJ)": 1.8, "r²SCAN": 2.16}, "r²SCAN+rVV10": {"zero-point_energy_above_the_free_gas's_eV": 0.04, "gas's_wavenumbers_per_cm": [190, 230, 250], "nearest_contacts_Å": "Ar···O 2.59, Ar···O 2.64, Ar···Hf 2.71, Ar···O 2.74, Ar···O 2.75, Ar···O 2.75", "gas's_Bader_charge": -0.04, "from_its_centre_to_the_untouched_film's_nearest_atom_Å": 2.11, "film's_largest_move_Å": "O 0.65", "film's_strain_energy_eV": 0.57, "film's_bonds_changed": {"broken": {"Al–O": 1}}, "film's_atoms_within_4_Å_of_that_centre": "O -0.69 -1.89 -1.63; O -1.53 0.85 1.98; Hf 1.14 2.45 -0.10; O 0.33 1.96 -1.89; O 2.52 0.91 0.62; O 1.29 -1.24 2.09; Al -1.95 -1.99 -0.38; O 2.23 -1.74 -0.55; O -0.94 2.74 -0.02; O 1.65 -0.17 -2.40; O -2.89 -0.49 -0.62; O -1.69 -2.00 1.48; Al 1.11 -1.90 -2.09; O 0.79 2.29 1.93; Al -0.33 -1.72 2.61; Al -1.45 2.30 -1.68; Al -0.13 1.11 3.05; Hf -3.06 0.97 0.88; Al 2.67 0.09 2.21; Al 2.33 -2.37 1.13; Hf 3.35 0.02 -1.27; Al 0.82 1.08 -3.38; O -1.97 1.17 -2.96; O 3.00 2.22 -1.15; O -3.24 2.00 -0.99; O -0.54 -0.52 3.91"}}, "cell 4": {"energy_above_the_free_gas_eV": {"r²SCAN+rVV10": 1.15, "rev-vdW-DF2": 1.39, "PBE0-D3(BJ)": 1.17, "r²SCAN": 1.47}, "r²SCAN+rVV10": {"zero-point_energy_above_the_free_gas's_eV": 0.03, "gas's_wavenumbers_per_cm": [120, 160, 260], "nearest_contacts_Å": "Ar···Al 2.63, Ar···O 2.63, Ar···Hf 2.71, Ar···O 2.73, Ar···O 2.74, Ar···O 2.77", "gas's_Bader_charge": -0.04, "from_its_centre_to_the_untouched_film's_nearest_atom_Å": 0.64, "film's_largest_move_Å": "O 2.78", "film's_strain_energy_eV": 0.46, "part_of_that_which_stays_once_the_film_is_relaxed_without_the_gas_eV": 0.14, "film's_bonds_changed": {"broken": {"Al–O": 2, "Hf–O": 1}, "made": {"Al–O": 2, "Hf–O": 2}}, "film's_atoms_within_4_Å_of_that_centre": "Al 1.69 1.98 -0.40; O 0.55 -2.41 -0.90; Hf -1.90 1.89 -0.42; O -0.05 2.72 -0.13; O 2.40 -0.72 1.13; O -2.77 0.10 0.15; Al 2.13 -1.98 -0.14; O 0.79 0.51 2.77; O 2.39 -0.95 -1.65; O -2.02 0.69 -2.22; Hf -2.31 -1.12 1.78; O -1.73 0.74 2.55; Al 0.92 -1.73 -2.51; O 0.32 -0.23 -3.22; O -0.55 -1.75 2.68; O -1.75 -2.69 0.49; O 1.86 1.70 -2.16; O 1.98 2.51 1.43; Hf 1.52 -1.49 2.89; O 3.44 1.32 -0.22; O 1.68 -3.03 1.34; Al -0.42 -3.79 -0.29; Al -0.41 1.42 3.68"}}, "cell 5": {"energy_above_the_free_gas_eV": {"r²SCAN+rVV10": 1.07, "rev-vdW-DF2": 1.24, "PBE0-D3(BJ)": 1.12, "r²SCAN": 1.38}, "r²SCAN+rVV10": {"zero-point_energy_above_the_free_gas's_eV": 0.03, "gas's_wavenumbers_per_cm": [100, 190, 210], "nearest_contacts_Å": "Ar···O 2.67, Ar···O 2.71, Ar···O 2.75, Ar···O 2.84, Ar···O 2.89, Ar···O 2.91", "gas's_Bader_charge": -0.04, "from_its_centre_to_the_untouched_film's_nearest_atom_Å": 2.27, "film's_largest_move_Å": "O 0.42", "film's_strain_energy_eV": 0.42, "film's_bonds_changed": "none", "film's_atoms_within_4_Å_of_that_centre": "O 1.48 2.19 0.41; O -2.31 1.14 0.84; O 2.27 -1.28 -0.89; O -0.39 -1.82 -2.14; O 0.80 -2.19 1.71; O -1.88 -2.17 0.44; Al -2.76 -0.68 0.94; O 1.38 1.45 -2.26; Al 2.00 -2.47 0.34; O -0.93 2.62 -1.59; Hf 1.81 1.62 2.18; Al -2.29 2.27 -0.54; O -2.01 -0.51 2.58; O -0.16 1.88 2.73; Hf 1.52 -1.31 -2.65; Al -1.79 1.22 2.56; Al -0.83 -2.83 1.75; Hf 1.01 3.42 -0.99; O 0.83 -3.70 -0.52; O 1.52 -0.04 3.53; Hf -1.27 -3.45 -1.30; Hf -0.17 1.83 -3.51"}}}, "notes_on_the_results": {"doubts": ["At cell 1's lowest site, the film has settled 0.05 eV below its first form, even with the gas taken out, so that energy counts from the settled film."]}, "run_times": ["r²SCAN+rVV10 relaxation and vibrations of the free gas, in VASP (1 atoms): 98 s on 16 vCPUs (Intel Xeon).", "single points in r²SCAN+rVV10, then rev-vdW-DF2, then r²SCAN, then PBE0-D3(BJ), in VASP, 17 runs (1 to 113 atoms): 177 to 3,479 s each on 16 vCPUs (AMD EPYC, Intel Xeon).", "r²SCAN+rVV10 relaxation of the film alone, in VASP, 15 runs (112 atoms): 220 to 1,432 s each on 16 vCPUs (AMD EPYC, Intel Xeon).", "the search for sites and paths with the learned potential PET-MAD-S 1.6, 5 runs (113 atoms): 3,734 to 8,102 s each on 16 vCPUs (Intel Xeon).", "r²SCAN+rVV10 relaxation of the gas at a site, in VASP, 11 runs (113 atoms): 211 to 456 s each on 16 vCPUs (AMD EPYC, Intel Xeon).", "r²SCAN+rVV10 search for the saddle at a top, in VASP, 35 runs (113 atoms): 385 to 2,884 s each on 16 vCPUs (AMD EPYC, Intel Xeon).", "r²SCAN+rVV10 relaxations from both sides of the highest top, in VASP, 5 runs (113 atoms): 1,162 to 3,120 s each on 16 vCPUs (AMD EPYC, Intel Xeon).", "single points in r²SCAN+rVV10, in VASP, 10 runs (112 atoms): 301 to 637 s each on 16 vCPUs (AMD EPYC, Intel Xeon).", "r²SCAN+rVV10 vibrations of the gas in the held film, in VASP, 10 runs (113 atoms): 315 to 589 s each on 16 vCPUs (AMD EPYC, Intel Xeon).", "r²SCAN+rVV10 second search for a saddle, with the electrons converged to 1e-7 eV, in VASP, 3 runs (113 atoms): 687 to 1,750 s each on 16 vCPUs (AMD EPYC, Intel Xeon)."]}